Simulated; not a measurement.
{"formula": "Zr2PdZn", "space_group": "P4/mmm", "property": "optical response and colour of a metal", "method": {"name": "r²SCAN", "program": "dft", "known_error": "In our tests on 21 metals, its reflectance near 633 nm missed the measured one by 4 percentage points in the median, but by 19 to 28 in copper, TiN and AuAl₂, and in an earlier test by 38 in VN."}, "notes": ["The spectrum is that of independent particles, without local fields or spin–orbit coupling. The free electrons' damping isn't calculated, but taken as 0.1 eV. The transitions between bands are smeared by 0.1 eV, and their lifetimes, which would smooth peaks and dips, are left out.", "A reflectance is a flat surface's at normal incidence, and the colour is that of its mirror reflection in daylight. They and ε are means over polarisations. The film is free-standing and has that mean ε, and the sunlight is AM1.5G. The sphere is far smaller than the wavelength, and a value for a range is a mean over photon energy.", "The lowest plasmon is taken as the first energy at which ε₁ rises through zero with an ε₂ under 2, or under 5 if that zero is sharp. The strongest peak of energy loss can lie far higher. Over 8 eV ε₁ often grazes zero, so the plasmon can be many eV wide, and another zero could have counted. Its energy hasn't been tested against measurement."], "values": {"unscreened_plasma_energy_of_free_electrons_eV": 4.38, "least_unscreened_plasma_energy_over_polarisations_eV": 4.21, "polarisation_of_plasmon_and_onset": "along c", "lowest_plasmon_eV": 13.91, "interband_onset_eV": null, "reflectance_percent": {"450 nm": 46, "550 nm": 57, "633 nm": 61, "650 nm": 61}, "permittivity_at_633_nm": {"ε1": -6.5, "ε2": 20}, "interband_ε2": {"0.5 eV": 49, "0.75 eV": 51, "1 eV": 40, "1.25 eV": 30, "1.5 eV": 26, "2 eV": 19, "3 eV": 10, "5 eV": 8.4}, "plasmonic_quality_−ε1/ε2_at_633_nm": 0.33, "colour_CIELAB": {"L*": 80, "a*": -2, "b*": 10, "C*": 11}, "sunlight_absorbed_by_an_opaque_piece_percent": 40, "daylight_through_a_10_nm_film_percent": 27, "width_of_hyperbolic_range_eV": 0.0, "absorption_of_a_small_sphere_in_water_um2_per_um3": {"400 to 700 nm": 20, "700 to 1350 nm": 4.9}, "mean_interband_ε2_from_800_to_2500_nm": 39}, "structure": {"cell": {"a": 3.391, "c": 6.413}, "sites": [["Zr", "2g", 0, 0, 0.2518], ["Pd", "1c", 0.5, 0.5, 0], ["Zn", "1d", 0.5, 0.5, 0.5]], "relaxed_in": "r²SCAN", "starting_structure": "a calculated one from the Alexandria database"}, "ground_state": {"method": "r²SCAN", "program": "dft", "energy_above_hull_meV_per_atom": 59, "magnetic_order": "none"}, "notes_on_the_results": {"notes": ["The free electrons' plasma energy is 4.38 eV (4.2 across c and 4.7 along c). The plasmon is given for light polarised along c, where the crystal conducts best. That polarisation's ε₁ first rises through zero at 2.82 eV, but with an ε₂ of 8.9 that is too damped to count as a plasmon. The lowest zero that is sharp, or has little loss, is the plasmon at 13.91 eV.", "Up to 8 eV, the mean ε₂ of the transitions between bands has a local peak of 11 at 4.5 eV. For light polarised along c, the ε₂ of the transitions between bands is already over 1 at 0.3 eV, the lowest energy that is looked at, so no onset is given. A clear window, in which it stays under 1 just above the plasmon, is looked for only where the plasmon lies under 5 eV.", "At 633 nm, depending on the polarisation, it reflects 60% across c and 63% along c, a contrast of 3 points.", "The absorption of a small sphere of it in water has no strong, clear peak between 0.5 and 5 eV, but rises to 53 μm² per μm³ by 5 eV. The sphere's plasmon needs ε₁ near −3.5 and a small ε₂.", "From 2.83 eV to 3.43 eV, ε₁ is negative for one polarisation and positive for another, and that is the widest of several such stretches. But to count as hyperbolic it has to be larger in size than ε₂ in both, and no such range is 0.05 eV wide. Within that stretch it comes nearest at 2.92 eV, where ε is −1.1 + 10i across c and 1.0 + 9.3i along c."]}, "run_times": {"this_property": ["r²SCAN single point with independent-particle optics (4 atoms, 810 k-points, 405-point k-mesh for the optics, 66 bands, k·p interpolation between the k-points): 30 s on 4 vCPUs (AMD EPYC)."]}}